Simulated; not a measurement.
{"formula": "AgCu(SO4)2", "space_group": "R-3", "property": "Bader charges", "method": {"name": "r²SCAN+U (U = 3 eV on Cu), with Bader's analysis of the density", "program": "our DFT code", "known_error": "In our tests on over 100 crystals, our DFT code's and VASP's mean charges of an element differed by 0.01 e in the median, and by about 0.3 e at most, in perchlorates, where our DFT code's match a calculation with all the electrons."}, "notes": ["A Bader charge is not an oxidation state: in a salt it's usually smaller, and in an alloy it also counts how the atoms share the space.", "Our own script averages the atoms' charges, and gives any maximum of the density on a bond between two like atoms of a non-metal or metalloid to those atoms.", "The remaining notes are on the crystal's structure and ground state.", "In our tests on ten oxides and oxychlorides of divalent Cu, the gap in r²SCAN with a U missed measured ones by 0.4 eV on average, and was from 1.0 too narrow to 0.4 too wide.", "r²SCAN+U can choose the wrong magnetic order, or give one to a crystal that really has none.", "Where Cu is beyond divalent, the gap and the moments can be false: r²SCAN with a U gave both to LaCuO₃, whose films are paramagnetic metals (Wang et al., arXiv:2504.07369, 2025)."], "caution": "The crystal's structure or ground state is in some doubt; see the notes after the results.", "structure": {"cell": {"a": 4.657, "c": 21.885}, "sites": [["Ag", "3a", 0, 0, 0], ["Cu", "3b", 0, 0, 0.5], ["S", "6c", 0, 0, 0.2436], ["O", "6c", 0, 0, 0.3105], ["O", "18f", 0.015, 0.3095, 0.2218]], "relaxed_in": "r²SCAN+U (U = 3 eV on Cu)", "starting_structure": "a calculated one from the Alexandria database"}, "values": {"mean_charges_e": {"Ag": 0.85, "Cu": 1.55, "S": 4.07, "O": -1.32}, "mean_basin_volumes_Å3": {"Ag": 18.9, "Cu": 7.7, "S": 3.4, "O": 12.9}}, "ground_state": {"method": "r²SCAN+U", "program": "our DFT code", "energy_above_hull_meV_per_atom": 78, "magnetic_order": "ferromagnetic", "kind_of_order_is_decided_in_this_method": false}, "notes_on_the_results": {"notes": ["The remaining notes are on the crystal's structure and ground state.", "The magnetic order is undecided, since the lowest states are too close to rank with confidence.", "The gap depends on the order: in r²SCAN+U and on the same k-points, another state, with opposed spins and no net moment, has a gap that is 0.15 eV wider."]}, "run_times": {"this_property": ["Our DFT code, r²SCAN+U single point with Bader charges (12 atoms, 256 k-points, spin-polarised): 17 s on 16 vCPUs (AMD EPYC)."]}}